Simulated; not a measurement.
{"formula": "Sc11Ir4Al9", "space_group": "Cmmm", "property": "orbital make-up of the electronic states", "method": {"name": "r²SCAN, with Löwdin's projections of the states", "program": "our DFT code", "known_error": "In our tests on 61 crystals, our DFT code and VASP agreed within 0.05 eV on a centre and 1 point on a share nine times in ten, but another choice of orbitals often changes a share by 10 to 60% of itself, and typically moves a centre by 0.1 eV, or by 0.3 for an early metal's d and 0.7 for a metal's p."}, "notes": ["Our DFT code projects the states on free atoms' orbitals, made orthogonal by Löwdin's method, and our own script averages over energy, so counts and shares are approximate.", "A shell's centre is the mean energy of the middle 80% of its filled states, over all its element's atoms, and its marks are the means around their 10% and 90% points. Its count includes its share of the bonds, so a formally empty shell has one too.", "Energies are from the Fermi level, and states are counted down to −12 eV, or −17 for Sc 3d and Al 3p. A shell may have gaps between its marks, so its centre is a mean and needn't be a level. Weight in a distant band can pull a mark far out, and the centre too.", "Densities of states are of both spins, and are converged to about 5%, except beside narrow peaks and in dips. Those at the Fermi level are averaged over about 0.1 eV, so beside a steep edge they take in its tail.", "The rest of the states lies in shells that aren't named, such as most elements' outer s, or in no orbital, as between the atoms. Most metals' empty p shells aren't projected on, so their neighbours' counts and shares take in part of that weight.", "The d shell of Sc is wide enough to take in part of the neighbours' states, so its weight in the filled states and at the Fermi level can be too high.", "These states are calculated without spin–orbit coupling, which would split Ir 5d."], "values": {"filled_shells": {"Sc 3d": {"electrons_per_atom": 1.9, "centre_eV": -1.98, "lower_mark_eV": -4.6, "upper_mark_eV": -0.3}, "Ir 5d": {"electrons_per_atom": 8.1, "centre_eV": -2.91, "lower_mark_eV": -4.2, "upper_mark_eV": -1.5}, "Al 3p": {"electrons_per_atom": 2.4, "centre_eV": -2.51, "lower_mark_eV": -5.6, "upper_mark_eV": -0.5}}, "states_at_the_fermi_level_per_eV_per_atom": 0.44, "mean_states_per_eV_per_atom_in_ranges_from_the_fermi_level": {"−1.5 to 0 eV": 0.63, "−0.3 to 0 eV": 0.52, "0 to 0.3 eV": 0.43, "0 to 1.5 eV": 0.55}, "shares_at_the_fermi_level_percent": {"Sc 3d": 57, "Al 3p": 24, "Ir 5d": 9, "the rest": 10}, "states_at_the_fermi_level_per_eV_per_atom_of_its_element": {"Sc 3d": 0.55, "Ir 5d": 0.24, "Al 3p": 0.29}}, "structure": {"cell": {"a": 13.582, "b": 20.45, "c": 3.237}, "sites": [["Sc", "2a", 0, 0, 0], ["Sc", "4g", 0.3073, 0, 0], ["Sc", "4i", 0, 0.1612, 0], ["Sc", "4i", 0, 0.3741, 0], ["Sc", "8p", 0.2344, 0.1745, 0], ["Ir", "8q", 0.1588, 0.3963, 0.5], ["Al", "2c", 0.5, 0, 0.5], ["Al", "8q", 0.1017, 0.2676, 0.5], ["Al", "8q", 0.147, 0.0699, 0.5]], "relaxed_in": "r²SCAN", "starting_structure": "a calculated one from the Alexandria database"}, "ground_state": {"method": "r²SCAN", "program": "our DFT code", "energy_above_hull_meV_per_atom": 53, "magnetic_order": "none"}, "notes_on_the_results": {"notes": ["Within 1.5 eV of the Fermi level the density of states, per eV and atom and averaged over about 0.1 eV, is highest (0.75) at −0.55 eV. Within 1.5 eV of the Fermi level it is lowest (0.40) at +0.15 eV."]}, "run_times": {"this_property": ["Our DFT code, r²SCAN single point with density of states (24 atoms, 176 k-points, 720-point k-mesh for the density of states): 1.9 min on 16 vCPUs (Intel Xeon)."]}}